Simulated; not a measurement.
{"formula": "ZrAg", "space_group": "P4/nmm", "property": "relaxed structure and ground state", "method": {"name": "BLYP", "program": "dft", "in_general": "The crystal is relaxed with density functional theory in a plane-wave PAW code, using BLYP, a GGA functional, with spin. DFT starts from a learned potential's guess (PET-MAD or PET-OMat) where that lies near the starting structure, and from the starting structure too where the guess goes far. A few collinear magnetic orders are tried wherever a moment survives, and the relaxation keeps the starting symmetry unless such an order lowers it. All this is at 0 K, for perfectly ordered crystals, without zero-point energy, spin–orbit coupling, a Hubbard U or long-range dispersion forces."}, "structure": {"origin_choice": 2, "cell": {"a": 3.554, "c": 6.743}, "sites": [["Zr", "2c", 0.25, 0.25, 0.141], ["Ag", "2c", 0.25, 0.25, 0.6181]], "relaxed_in": "BLYP", "starting_structure": "a measured one from the Crystallography Open Database", "before_relaxation": {"space_group": "P4/nmm", "origin_choice": 2, "cell": {"a": 3.468, "c": 6.603}, "sites": [["Zr", "2c", 0.25, 0.25, 0.145], ["Ag", "2c", 0.25, 0.25, 0.605]]}}, "values": {"volume_Å3_per_atom": 21.29, "density_g_per_cm3": 7.76, "formation_energy_eV_per_atom": -0.139, "band_gap_eV": 0.0, "magnetic_order": "none"}, "measured": ["Measured at an unlisted temperature: a = 3.468 Å and c = 6.603 Å (Acta Chemica Scandinavica, 1952; COD 1509569). The relaxed volume is 7.2% larger. In the measured cell, the relaxed fractional coordinates put every atom within 0.09 Å of its measured place."], "notes_on_the_results": {"notes": ["Relaxed ZrAg: space group P4/nmm, 4 atoms in the primitive cell, 21.29 Å³ per atom, 7.76 g/cm³", "Neighbours: Zr has 6 Ag (4 at 2.99, 1 at 3.22 and 1 at 3.53 Å) and 8 Zr (4 at 3.15 and 4 at 3.55 Å). Ag has 4 Ag at 2.97 Å and 6 Zr (4 at 2.99, 1 at 3.22 and 1 at 3.53 Å).", "Formation energy: −0.139 eV per atom, from hcp Zr (space group P6_3/mmc) and fcc Ag (space group Fm-3m).", "Magnetism: no moments. No lower state came from starting with parallel spins.", "Band gap (BLYP): none, so it is a metal. The density of states at the Fermi level, averaged over about 0.1 eV, is 0.62 per eV per atom."]}, "run_times": {"this_calculation": ["BLYP single point, 4 runs (4 atoms): from 4 s (128 k-points, spin-polarised) to 6 s (384 k-points, spin-polarised, light settings) on 4 vCPUs (AMD EPYC), summing to 19 s.", "BLYP relaxation, 2 runs (4 atoms): 9 s (486 k-points, 6 steps) and 18 s (2,366 k-points, 5 steps) on 4 vCPUs (AMD EPYC).", "BLYP single point with band energies (4 atoms, 512 k-points, bands at 242 k-points): 8 s on 4 vCPUs (AMD EPYC).", "Together these used 3.6 vCPU-minutes."]}}